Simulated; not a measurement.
{"formula": "Ba2NiTeO6", "space_group": "R-3m", "property": "surface energy and band edges", "of": {"face": "(0 0 0 1)", "terminations": ["half a plane of Ni, with Ba at 0.68 Å beneath it as cut", "half a plane of Ni, with BaO3 at 1.52 Å beneath it as cut"]}, "method": {"name": "r²SCAN+U (U = 2.4 eV on Ni) on a slab", "program": "dft"}, "notes": ["The cut leaves half of one plane on each side, and a face that ends in a whole plane can have very different values.", "The cut breaks 20.5 Ba–O (2.85 to 2.95 Å) and 10.2 Ni–O (2.03 to 2.16 Å) bonds per nm², for the two new faces together.", "The slab's two sides differ, so its energy and stress are their means, and any pair of numbers is in the order of the terminations.", "With a U, the d or f electrons at a face may have several states, and no other was sought.", "The slab is bare and stoichiometric. A learned potential (PET-OMat) chose its cut.", "The values leave out spin–orbit coupling.", "The remaining notes are on the crystal's structure and ground state.", "In our tests on oxides of divalent Mn or Ni, the gap in r²SCAN with a U was mostly too narrow, by up to 1.8 eV.", "r²SCAN+U can choose the wrong magnetic order, or give one to a crystal that really has none."], "caution": "Some of these results are doubtful; see the notes after them.", "structure": {"cell": {"a": 5.815, "c": 28.67}, "sites": [["Ba", "6c", 0, 0, 0.126], ["Ba", "6c", 0, 0, 0.2841], ["Ni", "6c", 0, 0, 0.4062], ["Te", "3a", 0, 0, 0], ["Te", "3b", 0, 0, 0.5], ["O", "18h", 0.1524, 0.8476, 0.4591], ["O", "18h", 0.1557, 0.8443, 0.0391]], "relaxed_in": "r²SCAN+U (U = 2.4 eV on Ni)", "starting_structure": "a measured one from the Crystallography Open Database", "slab": {"atoms": 120, "thickness_A": 28.7, "surface_cell": {"a": 5.81, "b": 10.07, "gamma": 90.0}}}, "values": {"mean_surface_energy_J_per_m2": null, "ionisation_energy_eV": null, "electron_affinity_eV": null}, "ground_state": {"method": "r²SCAN+U", "program": "dft", "energy_above_hull_meV_per_atom": 0, "magnetic_order": "antiferromagnetic"}, "notes_on_the_results": {"notes": ["As cut, the slab has an electric field inside, from a polar cut or from charge that passes between its sides, and it wasn't relaxed. Another termination of this face needn't have one. Such a field tilts a slab's levels, and makes its energy depend on its thickness. So its figures are unreliable, and none is given as a value."], "on_the_method": {"known_error": "None applies, since it gives no value."}}, "run_times": {"this_property": ["The learned potential PET-OMat, first guess at the structure, which DFT may not use (40 atoms): 9 s on 4 vCPUs (Intel Xeon).", "The learned potential PET-OMat, screening and relaxations of candidate slabs, 8 runs: from 9 s (at most 96 atoms) to 21 min (at most 200 atoms, 8 faces) on 16 vCPUs, summing to 37 min.", "r²SCAN+U relaxation in a fixed cell, 7 runs (spin-polarised, cell with vacuum): from 4.9 min (120 atoms, 4 k-points, 7 steps) to 20 min (200 atoms, 4 k-points, 8 steps) on 16 vCPUs (AMD EPYC), summing to 58 min.", "r²SCAN+U relaxation in a fixed cell (200 atoms, 4 k-points, spin-polarised, cell with vacuum, 8 steps): 8.1 min on 32 vCPUs (AMD EPYC).", "r²SCAN+U single point, 21 runs (spin-polarised): from 25 s (40 atoms, 24 k-points) to 13 min (120 atoms, 8 k-points, cell with vacuum) on 16 vCPUs (AMD EPYC), summing to 82 min.", "r²SCAN+U single point, 4 runs (spin-polarised, cell with vacuum): from 6.1 min (240 atoms, 4 k-points) to 91 min (120 atoms, 50 k-points) on 32 vCPUs, summing to 2.5 h.", "r²SCAN+U single point with band energies, 4 runs (spin-polarised): from 17 s (40 atoms, 12 k-points, bands at 1 k-point) to 21 min (200 atoms, 4 k-points, bands at 14 k-points, cell with vacuum) on 16 vCPUs, summing to 60 min.", "r²SCAN+U single point with band energies (240 atoms, 4 k-points, bands at 10 k-points, spin-polarised, cell with vacuum): 11 min on 32 vCPUs (AMD EPYC).", "HSE06 single point with band energies (40 atoms, 12 k-points, bands at 2 k-points, spin-polarised): 64 s on 32 vCPUs (AMD EPYC).", "HSE06 single point, out of memory, 2 runs (spin-polarised, cell with vacuum): 30 s (160 atoms, 2 k-points) and 1.9 min (120 atoms, 4 k-points) on 16 vCPUs (AMD EPYC).", "HSE06 single point, 2 runs (120 atoms, 2 k-points, spin-polarised, cell with vacuum): 5.0 to 6.7 h each on 32 vCPUs (Intel Xeon).", "Together these used 525 vCPU-hours.", "These runs were for 7 cuts of its faces together."]}}